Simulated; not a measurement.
{"formula": "Cs3KMg2I8", "space_group": "P-3m1", "property": "orbital make-up of the electronic states", "method": {"name": "r²SCAN+rVV10, with Löwdin's projections of the states", "program": "our DFT code", "known_error": "In our tests on 61 crystals, our DFT code and VASP agreed within 0.05 eV on a centre and 1 point on a share nine times in ten, but another choice of orbitals often changes a share by 10 to 60% of itself, and typically moves a centre by 0.1 eV, or by 0.3 for an early metal's d and 0.7 for a metal's p."}, "notes": ["Our DFT code projects the states on free atoms' orbitals, made orthogonal by Löwdin's method, and our own script averages over energy, so counts and shares are approximate.", "A shell's centre is the mean energy of the middle 80% of its filled states, over all its element's atoms, and its marks are the means around their 10% and 90% points. Its count includes its share of the bonds, so a formally empty shell has one too.", "Energies are from the valence-band top, and states are counted down to −17 eV. A shell may have gaps between its marks, so its centre is a mean and needn't be a level. Weight in a distant band can pull a mark far out, and the centre too.", "The shares of the highest filled and the lowest empty state are means over any states that are degenerate with them. Those within 0.3 eV can differ, since a flatter band nearby can outweigh that state.", "The empty d shell of Cs isn't projected on, so the other atoms' shares take in part of that weight.", "These states are calculated without spin–orbit coupling, which would split Cs 5p and I 5p.", "The remaining notes are on the crystal's structure and ground state.", "The gap of a halide in r²SCAN+rVV10 is typically 25 to 35% too narrow, by our tests.", "With spin–orbit coupling a gap in r²SCAN+rVV10 is usually too narrow, so it needn't be nearer the real one than the gap without."], "caution": "Some of these results are doubtful; see the notes after them.", "structure": {"cell": {"a": 8.516, "c": 10.792}, "sites": [["Cs", "1a", 0, 0, 0], ["Cs", "2d", "1/3", "2/3", 0.3972], ["K", "1b", 0, 0, 0.5], ["Mg", "2d", "1/3", "2/3", 0.8121], ["I", "2d", "1/3", "2/3", 0.0577], ["I", "6i", 0.1674, 0.8326, 0.7024]], "relaxed_in": "r²SCAN+rVV10", "starting_structure": "a calculated one from the Alexandria database"}, "values": {"filled_shells": {"Cs 5p": {"electrons_per_atom": 6.0, "centre_eV": -7.37, "lower_mark_eV": -7.5, "upper_mark_eV": -7.2}, "K 3p": {"electrons_per_atom": 6.0, "centre_eV": -12.69, "lower_mark_eV": -12.7, "upper_mark_eV": -12.3}, "I 5p": {"electrons_per_atom": 5.7, "centre_eV": -0.9, "lower_mark_eV": -2.0, "upper_mark_eV": -0.2}}, "shares_within_0.3_eV_of_the_valence_band_top_percent": {"I 5p": 99, "the rest": 1}, "shares_within_0.3_eV_of_the_conduction_band_bottom_percent": {"I 5p": 3, "the rest": 97}, "shares_of_the_highest_filled_state_percent": {"I 5p": 99, "the rest": 1}, "shares_of_the_lowest_empty_state_percent": {"I 5p": 1, "the rest": 99}}, "ground_state": {"method": "r²SCAN+rVV10", "program": "our DFT code", "energy_above_hull_meV_per_atom": 61, "magnetic_order": "none"}, "notes_on_the_results": {"notes": ["The highest energy at which Cs 5p holds most of the states is −7.19 eV, and the next band begins 4.10 eV above that. The highest energy at which K 3p holds most of the states is −12.64 eV, and the next band begins 1.15 eV above that.", "The rest of the states lies in shells that aren't named, such as most elements' outer s, or in no orbital, as between the atoms. At the conduction-band bottom it is so large that the named shells are a poor description. Most metals' empty p shells aren't projected on, so their neighbours' counts and shares take in part of that weight."]}, "run_times": {"this_property": ["Our DFT code, r²SCAN+rVV10 single point with density of states (14 atoms, 48 k-points, 384-point k-mesh for the density of states): 66 s on 16 vCPUs (Intel Xeon)."]}}